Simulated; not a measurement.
{"formula": "K3Tl3RuO8", "space_group": "C2/m", "property": "plasma frequency and Fermi velocity", "method": {"name": "r²SCAN", "program": "The DFT code and BoltzTraP2 26.3.1", "known_error": "In our tests on 28 metals, its plasma frequencies missed the measured ones by 13% in the median and were mostly too high, most of all in the magnets Fe and FeSn, at 1.7 and 2.6 times the measured."}, "notes": ["BoltzTraP2 interpolated the bands from 323 irreducible k-points. The sums over the Fermi surface are at 300 K, without spin–orbit coupling. The plasma frequency is Drude's, unscreened. All electrons are taken to have one mean free path λ, which isn't calculated. Correlations that make electrons heavier are left out.", "These are the figures of the magnetic order that is given, and can change much with that order.", "The remaining notes are on the crystal's structure and ground state.", "Without a U, r²SCAN can turn an insulating oxide or halide with moments into a metal.", "The magnetic orders were compared without spin–orbit coupling, which is strong on Ru, and can change which is lowest.", "r²SCAN can give a metal moments that are too large, or that the real one lacks, and can choose the wrong order."], "caution": "Some of these results are doubtful; see the notes after them.", "structure": {"cell": {"a": 11.609, "b": 6.82, "c": 7.326, "beta": 122.75}, "sites": [["K", "2a", 0, 0, 0], ["K", "4e", 0.25, 0.25, 0], ["Tl", "2d", 0, 0.5, 0.5], ["Tl", "4f", 0.25, 0.25, 0.5], ["Ru", "2c", 0, 0, 0.5], ["O", "4i", 0.2046, 0, 0.6756], ["O", "4i", 0.2767, 0, 0.3055], ["O", "8j", 0.0138, 0.2107, 0.3248]], "relaxed_in": "r²SCAN", "starting_structure": "a calculated one from the Alexandria database"}, "values": {"plasma_frequency_eV": 1.53, "rms_fermi_velocity_1e5_m_per_s": 3.76, "resistivity_times_mean_free_path_1e-16_ohm_m2": 80.4, "lowest_plasma_frequency_eV": 0.01, "highest_plasma_frequency_eV": 2.26, "resistivity_times_mean_free_path_along_best_axis_1e-16_ohm_m2": 37.1, "resistivity_times_mean_free_path_along_worst_axis_1e-16_ohm_m2": null}, "ground_state": {"method": "r²SCAN", "program": "dft", "energy_above_hull_meV_per_atom": 30, "magnetic_order": "antiferromagnetic", "kind_of_order_is_decided_in_this_method": false}, "notes_on_the_results": {"notes": ["The plasma frequency is 2.26 eV along a, 1.38 along b and 0.01 normal to the ab plane, with a root mean square of 1.53. On their own k-mesh, these sums have 0.10 states per eV and atom at the Fermi level.", "The resistivity times λ is 37.1 × 10⁻¹⁶ Ω m² along a, 96.2 along b and over 100000 normal to the ab plane, with a harmonic mean of 80.4. A product of over 999 isn't given as a value, since it is only rough, and the k-mesh's noise can make it far too low.", "A plasma frequency under 0.2 eV may be mostly the k-mesh's noise.", "The remaining notes are on the crystal's structure and ground state.", "The magnetic order is undecided, since the lowest states are too close to rank with confidence."]}, "run_times": {"this_property": ["r²SCAN single point with band energies, 5 runs (30 atoms, 240 k-points, spin-polarised): from 90 s (bands at 57 k-points) to 4.3 min (bands at 320 k-points) on 16 vCPUs, summing to 13 min.", "BoltzTraP2, band interpolation and Boltzmann transport, 3 runs (30 atoms, 6 bands): from 2 s (132 irreducible k-points) to 3 s (57 irreducible k-points) on 4 vCPUs (AMD EPYC), summing to 7 s.", "Together these used 3.4 vCPU-hours."]}}